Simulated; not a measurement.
{"material": "amorphous Ta₅₀N₂₈B₂₂", "nominal_atomic_percent": {"B": 22.0, "N": 28.0, "Ta": 50.0}, "how_its_cells_were_made": "The learned potential PET-MAD-S 1.6 cooled 6 melts of about 100 atoms (starting temperature 4400 to 4500 K) at 120 K/ps, with its pressure corrected to DFT's, to 45% of their starting temperature, and then to 300 K in a few ps. VASP, in r²SCAN at one k-point, without spin, then relaxed each glass's atoms and volume at 0 K. Springs keep nitrogen atoms from pairing while a cell is hot, so a real melt might lose that nitrogen as gas. So fast a quench leaves more disorder than a real glass has, and the composition may really crystallise or unmix.", "cell": "Number 4 of 6. One cell's values scatter about the glass's.", "atoms_in_the_cell": {"B": 22, "N": 28, "Ta": 50}, "structure": {"method": "A learned potential's quench, relaxed in r²SCAN by VASP.", "cubic_cell_side_angstrom": 10.656, "positions_angstrom": {"B": [[5.71, 8.77, 3.65], [1.7, 3.37, 6.91], [9.87, 3.34, 3.49], [3.56, 3.49, 1.56], [5.1, 6.07, 2.98], [5.41, 0.86, 2.12], [0.44, 5.4, 0.31], [9.65, 7.72, 9.72], [1.24, 7.14, 5.46], [0.05, 6.02, 6.17], [2.89, 2.67, 3.03], [1.01, 7.59, 2.61], [8.61, 8.79, 8.63], [4.66, 8.38, 7.77], [1.32, 6.04, 1.77], [0.49, 4.31, 6.1], [0.13, 7.57, 4.24], [0.59, 3.82, 10.13], [2.87, 6.2, 8.66], [4.05, 3.2, 10.54], [0.14, 7.65, 8.38], [1.44, 0.76, 10.41]], "N": [[6.91, 1.12, 9.45], [4.85, 1.33, 5.18], [8.29, 3.11, 10.46], [6.71, 10.5, 6.99], [8.33, 8.4, 2.54], [3.05, 9.82, 5.72], [6.34, 7.82, 4.7], [1.0, 1.25, 1.2], [5.79, 7.59, 8.43], [2.89, 10.06, 2.53], [7.52, 6.12, 6.23], [6.75, 9.03, 0.37], [3.32, 1.13, 7.79], [8.74, 9.43, 5.13], [6.55, 3.54, 1.9], [9.18, 4.39, 8.07], [10.32, 0.2, 7.14], [3.03, 8.6, 0.33], [4.15, 6.38, 4.14], [7.85, 5.85, 0.97], [7.44, 1.02, 4.35], [3.35, 3.31, 4.35], [4.51, 4.84, 6.51], [0.65, 0.54, 4.39], [5.69, 2.82, 7.6], [7.0, 3.81, 4.59], [8.46, 0.78, 1.28], [8.57, 2.23, 6.62]], "Ta": [[4.26, 8.08, 5.3], [0.81, 5.24, 8.32], [0.99, 3.43, 1.72], [5.33, 5.0, 1.08], [9.94, 1.8, 10.49], [6.21, 9.74, 9.12], [4.35, 10.54, 3.85], [4.64, 4.5, 8.62], [2.29, 8.14, 7.39], [2.56, 5.4, 6.1], [6.93, 8.38, 6.8], [3.31, 1.33, 1.2], [5.97, 5.6, 5.09], [8.04, 4.67, 2.88], [1.24, 2.64, 4.62], [6.69, 2.12, 5.81], [4.84, 9.68, 0.97], [3.01, 4.98, 3.09], [8.46, 7.18, 4.51], [3.54, 7.66, 2.25], [8.94, 6.5, 7.68], [1.77, 9.14, 4.23], [9.93, 9.34, 3.33], [3.88, 2.77, 6.38], [7.56, 3.01, 8.52], [5.22, 2.72, 3.29], [6.61, 7.48, 1.86], [9.73, 7.02, 1.42], [4.93, 1.63, 9.2], [10.03, 1.25, 2.59], [1.38, 7.49, 10.25], [2.66, 5.03, 0.02], [0.19, 9.94, 9.01], [9.08, 4.88, 10.18], [8.42, 0.4, 8.03], [2.22, 2.45, 9.07], [10.33, 2.64, 7.62], [4.3, 7.31, 9.89], [8.81, 9.53, 0.35], [1.65, 0.46, 6.57], [9.3, 0.77, 5.26], [7.2, 10.44, 2.87], [1.25, 9.73, 1.29], [7.3, 7.12, 9.86], [0.24, 5.36, 3.92], [3.12, 10.04, 9.34], [6.84, 1.9, 0.77], [10.2, 8.68, 6.38], [4.68, 10.5, 6.83], [8.8, 4.34, 5.84]]}}, "density": {"method": "The volume that VASP's r²SCAN gave after the learned potential's quench.", "known_error": "Against 31 measured amorphous metals it was 3% high on average, and its root-mean-square error in a change was 9%.", "g_per_cm3": 13.3}, "resistivity": {"method": "Calculated by the Kubo–Greenwood formula, in r²SCAN without spin, by our plane-wave PAW DFT code, at 500 eV on a shifted 3×3×3 mesh. The formula's delta function is broadened to a half-width of 0.1 eV at 1/e of its height. The conductivity is averaged over the axes. The structure is VASP's relaxed one, with no thermal motion, so the temperature enters only by the Fermi function. Spin–orbit coupling, localisation beyond the cell, and a real sample's impurities, voids and surfaces are left out.", "known_error": "It narrowly missed our bar on 93 measured amorphous metals with under 40% of Mn, Fe and Co. It was about 10% low on average, and the root-mean-square error of the logarithm was 26% (32% among films), against 53% for one constant. By a split made afterwards, the 71 that are based on transition metals give 21% against 28%, with 83% of clearly different pairs in the right order, where our bar is 85%. All ten that measure over 300 µΩ cm came out at 0.4 to 0.7 of that. Only one of the 93 held nitrogen, and none was a boride or phosphide of an early transition metal.", "cautions": ["Some of these results are doubtful; see the notes after them."], "at_300_k_microohm_cm": 249.0, "at_other_broadenings_microohm_cm": {"0.05 eV": 262.0, "0.2 eV": 236.0, "0.4 eV": 219.0}, "notes_on_the_results": {"cautions": ["In this cell, the program found no broadening at which the conductivity is level at 300 K.", "The ten checked alloys that were calculated at over 200 µΩ cm came out at 0.5 to 1.4 of their measured values, and mostly too low."]}}, "density_of_states": {"method": "Our sums over the same levels, in r²SCAN without spin, by our plane-wave PAW DFT code, each broadened by exp(−x²/s²) with s = 0.15 eV, and counting both spins.", "known_error": "It wasn't checked against measurements. A measured Sommerfeld coefficient is larger than the bare one, by the electrons' coupling to vibrations and spins.", "at_the_fermi_level_per_ev_and_atom": 0.33}, "run_times": ["r²SCAN ground state and Kubo–Greenwood sums in our DFT code (100 atoms): 150 s on 16 vCPUs (AMD EPYC)."]}